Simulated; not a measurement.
{"formula": "Ca4CuGa", "space_group": "I422", "property": "orbital make-up of the electronic states", "method": {"name": "r²SCAN, with Löwdin's projections of the states", "program": "our DFT code", "known_error": "In our tests on 61 crystals, our DFT code and VASP agreed within 0.05 eV on a centre and 1 point on a share nine times in ten, but another choice of orbitals often changes a share by 10 to 60% of itself, and typically moves a centre by 0.1 eV, or by 0.3 for an early metal's d and 0.7 for a metal's p."}, "notes": ["Our DFT code projects the states on free atoms' orbitals, made orthogonal by Löwdin's method, and our own script averages over energy, so counts and shares are approximate.", "A shell's centre is the mean energy of the middle 80% of its filled states, over all its element's atoms, and its marks are the means around their 10% and 90% points. Its count includes its share of the bonds, so a formally empty shell has one too.", "Energies are from the Fermi level, and states are counted down to −12 eV, or −17 for Ga 4s and Ga 4p. A shell may have gaps between its marks, so its centre is a mean and needn't be a level. Weight in a distant band can pull a mark far out, and the centre too.", "Densities of states are of both spins, and are converged to about 5%, except beside narrow peaks and in dips. Those at the Fermi level are averaged over about 0.1 eV, so beside a steep edge they take in its tail.", "The rest of the states lies in shells that aren't named, such as most elements' outer s, or in no orbital, as between the atoms. Most metals' empty p shells aren't projected on, so their neighbours' counts and shares take in part of that weight.", "The empty d shell of Ca is projected on for the shares, and not for the counts.", "The d shell of Ca is wide enough to take in part of the neighbours' states, so its weight at the Fermi level can be too high."], "values": {"filled_shells": {"Cu 3d": {"electrons_per_atom": 9.9, "centre_eV": -2.79, "lower_mark_eV": -2.9, "upper_mark_eV": -2.6}, "Ga 4s": {"electrons_per_atom": 1.7, "centre_eV": -5.85, "lower_mark_eV": -6.6, "upper_mark_eV": -2.2}, "Ga 4p": {"electrons_per_atom": 3.4, "centre_eV": -1.42, "lower_mark_eV": -3.2, "upper_mark_eV": -0.3}}, "states_at_the_fermi_level_per_eV_per_atom": 0.83, "mean_states_per_eV_per_atom_in_ranges_from_the_fermi_level": {"−1.5 to 0 eV": 0.59, "−0.3 to 0 eV": 0.71, "0 to 0.3 eV": 1.03, "0 to 1.5 eV": 0.97}, "shares_at_the_fermi_level_percent": {"Ca 3d": 51, "Ga 4p": 20, "Cu 3d": 1, "the rest": 28}, "states_at_the_fermi_level_per_eV_per_atom_of_its_element": {"Ca 3d": 0.63, "Cu 3d": 0.049, "Ga 4s": 0.014, "Ga 4p": 0.99}}, "structure": {"cell": {"a": 7.368, "c": 6.589}, "sites": [["Ca", "8j", 0.3197, 0.8197, 0.25], ["Cu", "2a", 0, 0, 0], ["Ga", "2b", 0, 0, 0.5]], "relaxed_in": "r²SCAN", "starting_structure": "a calculated one from the Alexandria database"}, "ground_state": {"method": "r²SCAN", "program": "our DFT code", "energy_above_hull_meV_per_atom": 87, "magnetic_order": "none"}, "notes_on_the_results": {"notes": ["Within 1.5 eV of the Fermi level the density of states, per eV and atom and averaged over about 0.1 eV, is highest (1.30) at +0.90 eV. Within 1.5 eV of the Fermi level it is lowest (0.36) at −0.55 eV."]}, "run_times": {"this_property": ["Our DFT code, r²SCAN single point with density of states, 2 runs (6 atoms, 7×7×7 k-mesh, 14×14×14 k-mesh for the density of states): 15 to 30 s each on 16 vCPUs.", "Of these, the runs added for the analysis of the shells (methods run: r²SCAN) used 8.0 vCPU-minutes.", "Of these, the runs added for the analysis of the Fermi level (methods run: r²SCAN) used 4.0 vCPU-minutes.", "A calculation may also rest on runs that weren't added for it."]}}